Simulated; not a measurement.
{"formula": "RbTlUO4", "space_group": "I4mm", "property": "effective masses", "method": {"name": "r²SCAN without spin–orbit coupling or phonons, as the bare bands' conductivity masses, averaged over each edge's carriers at 300 K", "program": "The DFT code and BoltzTraP2 26.3.1"}, "notes": ["A carrier's mass is the harmonic mean over directions.", "The distance to the next band is the least at one k-point, among the states within 0.1 eV of the edge.", "A density-of-states mass gives the effective density of states at 300 K, and can lie under the conductivity mass where a band isn't parabolic.", "Values are capped at 50 mₑ. A heavier mass is only rough, and the interpolation's noise can make it far too light.", "In reality an actinide's 5f bands are much changed by spin–orbit coupling and by correlation, which are left out, so the figures for any edge that is made of them are only a rough guide.", "Coordinates of k are in the reciprocal axes of the conventional cell.", "The remaining notes are on the crystal's structure and ground state.", "Where empty 5f levels set the gap, that in r²SCAN can be far narrower than a hybrid functional's, and we haven't tested it against measurement.", "With spin–orbit coupling a gap in r²SCAN is usually too narrow, so it needn't be nearer the real one than the gap without."], "caution": "Some of these results are doubtful; see the notes after them.", "structure": {"cell": {"a": 4.371, "c": 14.061}, "sites": [["Rb", "2a", 0, 0, 0], ["Tl", "2a", 0, 0, 0.3015], ["U", "2a", 0, 0, 0.6605], ["O", "2a", 0, 0, 0.5249], ["O", "2a", 0, 0, 0.7971], ["O", "4b", 0, 0.5, 0.1615]], "relaxed_in": "r²SCAN", "starting_structure": "a calculated one from the Alexandria database"}, "values": {"electron_mass_mₑ": 49, "electron_masses_by_direction_mₑ": {"in the ab plane": 36, "along c": "over 50"}, "electron_density_of_states_mass_mₑ": 37, "effective_density_of_conduction_states_at_300_K_per_cm3": 5.6e+21, "conduction_bottom_at": "near k = (0.3, 0.3, 0)", "distance_to_the_next_conduction_band_eV": 0.07, "hole_mass_mₑ": 2.7, "hole_masses_by_direction_mₑ": {"in the ab plane": 3.7, "along c": 1.8}, "hole_density_of_states_mass_mₑ": 3.2, "effective_density_of_valence_states_at_300_K_per_cm3": 1.4e+20, "valence_top_at": "Γ", "distance_to_the_next_valence_band_eV": 0.42}, "ground_state": {"method": "r²SCAN", "program": "dft", "energy_above_hull_meV_per_atom": 7, "magnetic_order": "none"}, "notes_on_the_results": {"notes": ["Electrons, whose edge lies at a point near k = (0.3, 0.3, 0): 35.8 mₑ in the ab plane and 190 along c, with a harmonic mean of 49.0. Their density-of-states mass, with all bands and valleys, is 36.8 mₑ. At the edge's own wavevector, the next band lies 0.45 eV higher. Among the states within 0.1 eV of the edge, that vertical distance falls to about 0.07 eV.", "HSE06 puts the conduction bottom at zone-boundary point k = (0.5, 0.5, 0), so the electrons' masses may differ from these."], "on_the_method": {"known_error": "We have no test on bands as narrow as its electrons', whose masses depend strongly on the functional, and whose real carriers often hop as small polarons."}}, "run_times": {"this_property": ["r²SCAN single point with band energies, 4 runs (7 atoms, 64 k-points): from 5 s (bands at 1 k-point) to 14 s (bands at 155 k-points) on 4 vCPUs (AMD EPYC), summing to 32 s.", "r²SCAN single point with band energies, 2 runs (7 atoms, 64 k-points, bands at 320 k-points): 8 to 19 s each on 16 vCPUs (AMD EPYC).", "BoltzTraP2, band interpolation and Boltzmann transport (7 atoms, 5 bands, 186 irreducible k-points): 5 s on 4 vCPUs (Intel Xeon).", "Together these used 9.7 vCPU-minutes."]}}